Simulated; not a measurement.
{"formula": "CrN", "space_group": "Immm", "property": "surface energy and band edges", "of": {"face": "(0 1 1)", "termination": "half a plane of N, with Cr at 1.21 Å beneath it as cut"}, "method": {"name": "r²SCAN on a slab, with HSE06 for the band edges that are marked so", "program": "dft", "known_error": "Magnets with a gap are untested, and on ten faces of other crystals ionisation energies were on average 0.8 eV too low in r²SCAN and 0.4 eV off in HSE06, and up to 1.7 and 1.1 too low."}, "notes": ["The slab was started in the crystal's magnetic order, and no other was tried at the face.", "The band edges are the crystal's own, and leave out the face's states in the gap.", "The moments are sizes, for each element's outermost atoms, however deep those lie. Each is within a sphere whose radius is about 0.4 of its atom's shortest bond, so a change in that bond at the face changes the value by that alone.", "The cut leaves half of one plane on each side, and a face that ends in a whole plane can have very different values.", "The cut breaks 40.8 Cr–N (2.06 to 2.08 Å) bonds per nm², besides 40.8 Cr–Cr (2.85 to 3.01 Å) contacts, for the two new faces together.", "The slab's atoms weren't shaken in DFT, so any distortion that orders the orbitals at the face may have been missed. In our tests with a U on six faces whose ions have a choice of orbitals, shaking lowered two surface energies, by 12 and 23%.", "The slab is bare and stoichiometric. A learned potential (PET-OMat) chose its cut and starting positions, from which r²SCAN relaxed it, with its middle held. A reconstruction may have been missed.", "The remaining notes are on the crystal's structure and ground state.", "r²SCAN can choose the wrong magnetic order, or give one to a crystal that really has none."], "caution": "Some of these results are doubtful; see the notes after them.", "structure": {"cell": {"a": 2.881, "b": 2.978, "c": 4.138}, "sites": [["Cr", "2a", 0, 0, 0], ["N", "2c", 0.5, 0.5, 0]], "relaxed_in": "r²SCAN", "starting_structure": "a calculated one from the Materials Project", "slab": {"atoms": 64, "thickness_A": 19.3, "surface_cell": {"a": 5.1, "b": 5.76, "gamma": 90.0}}}, "values": {"surface_energy_J_per_m2": 3.48, "ionisation_energy_eV": 6.0, "electron_affinity_eV": 5.71, "ionisation_energy_hse06_eV": 6.73, "electron_affinity_hse06_eV": 5.26, "gap_at_face_eV": 0.17, "filled_surface_states_above_valence_top_eV": 0.12, "tensile_surface_stress_averaged_over_directions_N_per_m": 0.7, "outer_atoms_move_out_from_slab_middle_A": {"N": -0.23}, "moment_within_spheres_of_topmost_atoms_μB": {"Cr": 1.99}, "their_moment_within_spheres_in_the_crystal_μB": {"Cr": 2.33}}, "ground_state": {"method": "r²SCAN", "program": "dft", "energy_above_hull_meV_per_atom": 0, "magnetic_order": "antiferromagnetic"}, "notes_on_the_results": {"notes": ["Relaxed in a learned potential, the crystal itself gains a little by distorting, which may have lowered this surface energy by up to 0.21 J/m².", "Another cut of this face gives 3.19 J/m².", "The remaining notes are on the crystal's structure and ground state.", "The crystal's structure is within 0.1 Å of space group Fm-3m.", "The crystal's relaxation began in space group Pmmn with 4 atoms in the primitive cell, and ended within 0.03 Å of the higher symmetry of space group Immm.", "In its magnetic order, a distortion shifts atoms by up to 0.08 Å, which is averaged out in the structure that is given.", "Calculated moments can open a gap as narrow as this crystal's in one that is really a metal, as r²SCAN's do in TaSe₂, though a real gap may also be wider."]}, "run_times": {"this_property": ["The learned potential PET-OMat, first guess at the structure, which DFT may not use (8 atoms): 9 s on 4 vCPUs (AMD EPYC).", "The learned potential PET-OMat, screening and relaxations of candidate slabs, 4 runs (at most 96 atoms): from 36 s to 3.5 min (both of those: 1 face) on 16 vCPUs, summing to 7.5 min.", "r²SCAN relaxation in a fixed cell, 8 runs (spin-polarised, cell with vacuum): from 41 s (72 atoms, 10 k-points, 8 steps) to 3.8 min (112 atoms, 10 k-points, 8 steps) on 16 vCPUs, summing to 14 min.", "r²SCAN single point, 13 runs (spin-polarised): from 20 s (8 atoms, 504 k-points) to 4.8 min (112 atoms, 18 k-points, cell with vacuum) on 16 vCPUs, summing to 19 min.", "r²SCAN single point, 2 runs (8 atoms, spin-polarised): 13 s (420 k-points) and 14 s (450 k-points) on 4 vCPUs (Intel Xeon).", "r²SCAN single point with band energies, 4 runs (spin-polarised, cell with vacuum): from 2.8 min (64 atoms, 30 k-points, bands at 27 k-points) to 7.1 min (112 atoms, 18 k-points, bands at 22 k-points) on 16 vCPUs (Intel Xeon), summing to 18 min.", "r²SCAN single point with band energies, 2 runs (8 atoms, bands at 1 k-point, spin-polarised): 4 s (108 k-points) and 6 s (256 k-points) on 4 vCPUs (AMD EPYC).", "HSE06 single point with band energies (8 atoms, 108 k-points, bands at 8 k-points, spin-polarised): 24 s on 16 vCPUs (Intel Xeon).", "HSE06 single point, 4 runs (spin-polarised, cell with vacuum): from 3.9 min (40 atoms, 12 k-points) to 19 min (72 atoms, 8 k-points) on 16 vCPUs (Intel Xeon), summing to 34 min.", "Together these used 25 vCPU-hours.", "These runs were for 4 cuts of its faces together."]}}